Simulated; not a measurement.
{"formula": "Au3Sb", "space_group": "Pnma", "property": "Mössbauer parameters", "of": {"nucleus": "197Au"}, "method": {"name": "r²SCAN", "program": "dft", "known_error": "Those of linear gold(I) were 11 to 38% too small, and those of square-planar gold(III) up to 1.9 mm/s off, most of all where the measured one is near zero."}, "notes": ["Spin–orbit coupling is left out, which can move the gradients at and beside Au and Sb. In our tests it moved some heavy elements' by next to nothing, and Bi's in Bi₂Se₃ by over half.", "Where the asymmetry is near 1, the signs and Vzz's axis say little."], "caution": "The crystal's structure or ground state is in some doubt; see the notes after the results.", "values": {"sites": {"Au1": {"isomer_shift_mm_per_s": null, "quadrupole_splitting_mm_per_s": 1.05, "Vzz_1e21_V_per_m2": 9.83, "asymmetry": 0.14, "Vzz_axis": "at 80° to its shortest bond (to Au)"}, "Au2": {"isomer_shift_mm_per_s": null, "quadrupole_splitting_mm_per_s": 0.96, "Vzz_1e21_V_per_m2": 8.0, "asymmetry": 0.91, "Vzz_axis": "at 88° to its shortest bond (to Au)"}}}, "structure": {"cell": {"a": 6.38, "b": 6.846, "c": 7.603}, "sites": [["Au", "4c", 0.1015, 0.25, 0.209], ["Au", "8d", 0.1932, 0.0357, 0.9023], ["Sb", "4c", 0.0753, 0.25, 0.59]], "relaxed_in": "r²SCAN", "starting_structure": "a calculated one from the Alexandria database"}, "ground_state": {"method": "r²SCAN", "program": "dft", "energy_above_hull_meV_per_atom": 69, "magnetic_order": "none"}, "notes_on_the_results": {"notes": ["The parameters are for atoms at rest. Velocities are for the γ ray of 77.3 keV. The splitting has the sign of eQVzz, for the ground level's tabulated quadrupole moment Q of +547 mb (Stone, IAEA, INDC(NDS)-0833, 2021). A site's number counts its element's sites in the structure's order.", "At Au1 the isomer shift comes out as +0.68 mm/s.", "At Au2 the isomer shift comes out as +1.41 mm/s.", "By Löwdin's projections in the DFT code, Au1's d orbitals hold 9.75 electrons, and dxy + dx²−y² − (dxz + dyz)/2 − dz² is −0.05, with z along the axis of Vzz; Au2's d orbitals hold 9.69 electrons, and dxy + dx²−y² − (dxz + dyz)/2 − dz² is +0.03, with z along the axis of Vzz. These counts move charge from anions to cations, so they compare only between sites with like neighbours, and to about 0.03 electron. A positive imbalance makes Vzz more positive, but uneven p orbitals, which aren't counted, often outweigh it.", "The isomer shift is against a source in Pt, from the density at the nucleus by a straight line that is fitted to the measured shifts of 12 sites. It misses those by nearly a fifth of their range, so the shift isn't given as a value.", "The remaining notes are on the crystal's structure and ground state.", "Learned potentials relaxed some other structures of this formula and put them higher, and DFT didn't calculate them, so one may still be lower."]}, "run_times": {"this_property": ["r²SCAN single point with electric field gradients (16 atoms, 560 k-points): 2.0 min on 4 vCPUs (Intel Xeon).", "r²SCAN single point with electric field gradients on a coarser k-mesh as a check (16 atoms, 256 k-points): 65 s on 4 vCPUs (Intel Xeon).", "r²SCAN single point (16 atoms, 256 k-points): 35 s on 16 vCPUs (Intel Xeon).", "Together these used 22 vCPU-minutes."]}}